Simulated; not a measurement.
{"material": "LaPd₅ on c-BN(001)", "family": "contacts to nitride semiconductors", "design": {"semiconductor": "c-BN", "face": "(001)", "contact": "LaPd5"}, "name": "LaPd₅ on c-BN(001)", "semiconductor": "c-BN", "semiconductor_face": "(001)", "contact": "LaPd5", "contact_structure": "relaxed from COD 1522597", "contact_space_group": "P6/mmm", "spin": "none, so any magnetic order is left out", "terminating_element": null, "segregated_element": null, "method": "Periodic cells of alternating semiconductor and contact, each with two interfaces and its own orientation of the contact, which takes the strain. The learned potential PET-MAD chose each cell's endings and arrangement. Our DFT code then relaxed all but the semiconductor's middle in r²SCAN (PAW, 480 eV). A barrier joins r²SCAN's Fermi level to the bulk's HSE06 band edges through the electrostatic potential in that middle, with spin–orbit coupling in the valence edge. It and the interface energy are means of the cell's two interfaces. The interface energy is against the bulk semiconductor and the strained contact, whose strain energy is the learned potential's, at the chemical potentials given, which are in the middle of any range that is left free, and against the pure element for any added atoms. That with no reservoir has each cell at the potentials that favour it least, of those that the two crystals allow. A relaxation has settled once its forces are under 0.12 eV/Å and the next step promises under 0.03 eV, or once they are under 0.35 eV/Å and two steps have gained under 0.03 eV.", "check_against_measurements": {"summary": "This method failed its comparison with measurements on such contacts. Against published electron barriers of 13 contacts on GaN and AlN, it was 1.16 eV off (root mean square), though studies of n-type and p-type layers differ by more than that among themselves. Within one study, the difference between two contacts was 1.00 eV off, which is worse than the 0.42 eV of predicting none. AlGaN₂, BN, most compounds and interface energies are unchecked. That comparison came before the search was made to favour stoichiometric faces, and a rerun of most of its cases was still worse than predicting none. The calculated gaps of GaN and AlN are 3.15 and 5.61 eV, against a measured 3.43 (Liu et al., MRS Proceedings) and 6.02 (Physical Review B 82, 075208, 2010). So these values are this method's, and aren't known to be a real contact's.", "properties": {}}, "notes": ["with one cell, the barrier is that of the arrangement found, and another search could give a different one", "every interface is clean and at 0 K; the search lets the outer 3 to 4 Å of each crystal mix, which for a reactive metal can take up most or all of the contact, as that may be only 11 Å thick", "the search is short and can miss the lowest arrangement, and the barriers have no image lowering or band bending", "the k-mesh is shifted to leave out the zone's centre, so states at a band's very edge aren't sampled; a negative barrier means that the Fermi level lies in the band, and its size is rough", "VASP supplied the band edges' small steps from the k-mesh to the true extrema, and the spin–orbit shift", "in choosing the cells, any more or less N than a stoichiometric face has was priced at whichever end of the semiconductor's range of chemical potentials favours it least"], "electron_barrier_eV": 4.14, "hole_barrier_eV": 1.64, "hse06_band_gap_eV": 5.78, "interface_energy_J_per_m2": 3.51, "interface_energy_with_no_reservoir_J_per_m2": 4.01, "values_are": "means over the cells", "cells_without_a_result": 0, "barrier_standard_error_eV": 0.27, "barrier_standard_error_is": "from the 0.27 eV by which such a contact's cells usually scatter", "chemical_potentials_against_the_elements_eV": {"B": -1.32, "N": -1.32, "La": -1.82, "Pd": -0.36}, "cells": [{"contact_face": "(20-21)", "contact_strains_percent": [1.5, -4.4], "area_angstrom2": 52.2, "formula": "B73La8N73Pd31", "electron_barrier_eV": 4.14, "hole_barrier_eV": 1.64, "interface_energy_J_per_m2": 3.51, "rough_electron_barriers_at_the_semiconductors_upper_and_lower_faces_from_the_field_in_its_middle_eV": [4.32, 3.95], "k_mesh": [6, 4, 1], "largest_force_eV_per_angstrom": 0.318, "relaxation_settled": true, "thickest_mixed_layer_angstrom": 0.2, "contact_atoms": 39, "contact_atoms_over_3.6_angstrom_from_the_semiconductors": 24, "structure_from_the_learned_potential": {"lattice_angstrom": [[-5.11, 0.0, 0.0], [-2.555, -10.22, 0.0], [-1.324, 0.129, 30.542]], "species": ["Pd", "Pd", "Pd", "Pd", "La", "Pd", "Pd", "Pd", "Pd", "Pd", "N", "La", "Pd", "B", "B", "B", "B", "B", "N", "N", "N", "N", "N", "N", "N", "N", "B", "B", "B", "B", "B", "B", "B", "B", "N", "N", "N", "N", "N", "N", "N", "N", "B", "B", "B", "B", "B", "B", "B", "B", "N", "N", "N", "N", "N", "N", "N", "N", "B", "B", "B", "B", "B", "B", "B", "B", "N", "N", "N", "N", "N", "N", "N", "N", "B", "B", "B", "B", "B", "B", "B", "B", "N", "N", "N", "N", "N", "N", "N", "N", "B", "B", "B", "B", "B", "B", "B", "B", "N", "N", "N", "N", "N", "N", "N", "N", "B", "B", "B", "B", "B", "B", "B", "B", "N", "N", "N", "N", "N", "N", "N", "N", "B", "B", "B", "B", "B", "B", "B", "B", "N", "N", "N", "N", "N", "N", "N", "N", "B", "B", "B", "B", "B", "B", "B", "B", "N", "N", "N", "N", "N", "N", "N", "N", "B", "B", "B", "B", "La", "La", "La", "Pd", "Pd", "Pd", "Pd", "Pd", "Pd", "Pd", "Pd", "Pd", "Pd", "La", "Pd", "Pd", "Pd", "Pd", "Pd", "La", "Pd", "Pd", "Pd", "Pd", "Pd", "La", "Pd"], "cartesian_positions_angstrom": [[-3.626, -7.857, -13.518], [-4.318, -2.493, -13.001], [-7.04, -9.972, -12.722], [-6.215, -7.324, -12.379], [-2.08, -4.314, -12.211], [-4.643, -9.425, -11.538], [-3.762, -6.627, -11.082], [-5.32, -1.419, -10.754], [-4.859, -4.098, -10.728], [-2.742, -1.595, -10.639], [-2.555, -3.692, -9.875], [-2.393, -8.901, -9.805], [-6.044, -6.29, -9.683], [-1.418, -3.808, -8.945], [-3.969, -6.368, -8.932], [-1.279, -1.283, -8.931], [-3.67, -3.829, -8.931], [-3.889, -1.327, -8.915], [-3.804, -7.546, -8.126], [-3.818, -5.086, -8.112], [-3.851, -0.129, -8.109], [-1.269, -0.089, -8.116], [-6.376, -7.657, -8.117], [-1.277, -2.557, -8.09], [-3.866, -2.588, -8.079], [-1.258, -5.004, -8.069], [-5.112, -7.674, -7.309], [-5.104, -10.215, -7.274], [-2.523, -7.612, -7.277], [-0.011, -0.025, -7.226], [-2.526, -5.116, -7.196], [-5.112, -5.085, -7.183], [-5.121, -2.561, -7.158], [-2.56, -2.549, -7.152], [-5.099, -8.938, -6.355], [-2.553, -8.934, -6.356], [-5.108, -6.374, -6.315], [-2.539, -6.365, -6.306], [-2.551, -3.829, -6.289], [-2.565, -1.286, -6.296], [-5.102, -3.821, -6.275], [-5.113, -1.289, -6.279], [-6.384, -8.934, -5.455], [-3.822, -8.94, -5.447], [-3.83, -6.377, -5.427], [-6.373, -6.381, -5.415], [-1.286, -1.27, -5.399], [-3.832, -1.276, -5.394], [-1.269, -3.837, -5.378], [-3.826, -3.831, -5.38], [-6.379, -7.663, -4.528], [-3.833, -7.66, -4.533], [-1.279, 0.009, -4.513], [-6.394, -10.208, -4.528], [-6.382, -5.113, -4.493], [-1.276, -2.549, -4.499], [-3.825, -5.111, -4.502], [-3.826, -2.551, -4.488], [-5.118, -10.212, -3.624], [-5.105, -7.668, -3.626], [-5.102, -5.115, -3.605], [-2.552, -10.212, -3.62], [-2.551, -7.669, -3.632], [-2.55, -5.112, -3.604], [-2.546, -2.556, -3.598], [-5.109, -2.554, -3.6], [-5.11, -8.942, -2.71], [-5.11, -6.387, -2.71], [-5.11, -3.832, -2.71], [-2.555, -8.942, -2.71], [-2.555, -6.387, -2.71], [-2.555, -3.832, -2.71], [-2.555, -1.278, -2.71], [-5.11, -1.278, -2.71], [-1.278, -1.278, -1.807], [-3.832, -8.942, -1.807], [-3.832, -6.387, -1.807], [-3.832, -1.278, -1.807], [-6.387, -8.942, -1.807], [-6.387, -6.387, -1.807], [-1.278, -3.832, -1.807], [-3.832, -3.832, -1.807], [-1.278, 0.0, -0.903], [-3.832, -7.665, -0.903], [-3.832, -5.11, -0.903], [-3.832, 0.0, -0.903], [-6.387, -7.665, -0.903], [-6.387, -5.11, -0.903], [-1.278, -2.555, -0.903], [-3.832, -2.555, -0.903], [-5.11, -2.555, 0.0], [0.0, 0.0, 0.0], [-2.555, -7.665, 0.0], [-2.555, -2.555, 0.0], [-2.555, 0.0, 0.0], [-5.11, -7.665, 0.0], [-5.11, -5.11, 0.0], [-2.555, -5.11, 0.0], [-5.11, -1.278, 0.903], [-2.555, -8.942, 0.903], [-2.555, -6.387, 0.903], [-2.555, -1.278, 0.903], [-5.11, -8.942, 0.903], [-5.11, -6.387, 0.903], [-5.11, -3.832, 0.903], [-2.555, -3.832, 0.903], [-3.832, -3.832, 1.807], [-3.832, -1.278, 1.807], [-6.387, -8.942, 1.807], [-1.278, -3.832, 1.807], [-1.278, -1.278, 1.807], [-3.832, -8.942, 1.807], [-3.832, -6.387, 1.807], [-6.387, -6.387, 1.807], [-3.832, -2.555, 2.71], [-3.832, 0.0, 2.71], [-6.387, -7.665, 2.71], [-1.278, -2.555, 2.71], [-1.278, 0.0, 2.71], [-3.832, -7.665, 2.71], [-3.832, -5.11, 2.71], [-6.387, -5.11, 2.71], [-2.556, -5.115, 3.615], [-2.554, -2.565, 3.61], [-2.551, 0.008, 3.601], [-5.112, -5.106, 3.613], [-5.107, -2.553, 3.614], [0.005, 0.01, 3.615], [-2.556, -7.667, 3.624], [-5.111, -7.666, 3.614], [-5.124, -6.386, 4.494], [-2.548, -1.269, 4.494], [-5.116, -3.819, 4.507], [-5.11, -8.951, 4.504], [-2.561, -3.853, 4.51], [-2.575, -6.389, 4.525], [-5.101, -1.266, 4.519], [-2.555, -8.945, 4.529], [-1.275, -3.835, 5.427], [-3.819, -1.259, 5.417], [-1.259, -1.256, 5.418], [-3.85, -3.84, 5.428], [-6.42, -6.395, 5.429], [-3.845, -6.396, 5.434], [-6.381, -8.941, 5.438], [-3.831, -8.941, 5.441], [-1.294, -2.552, 6.281], [-6.335, -7.668, 6.296], [-3.75, -2.569, 6.305], [-3.894, -7.666, 6.306], [-6.386, -5.102, 6.319], [-3.931, -5.107, 6.309], [-3.767, -0.004, 6.347], [-3.854, -10.216, 6.347], [-2.508, -2.359, 6.996], [-5.169, -5.29, 7.04], [-5.118, -7.621, 7.111], [-2.528, 0.01, 7.144], [-5.028, -1.489, 8.05], [-2.554, -8.393, 8.174], [-2.724, -4.795, 8.381], [-5.212, -6.43, 8.902], [-2.42, -1.652, 8.995], [-5.124, -9.188, 8.999], [-5.502, -3.801, 9.642], [-3.231, -9.662, 10.954], [-3.122, -3.247, 11.021], [-4.492, -5.588, 11.394], [-3.26, -0.528, 11.22], [-1.924, -5.763, 10.987], [-5.718, -8.072, 11.392], [-5.731, -2.424, 12.357], [-3.101, -7.405, 12.777], [-4.483, -9.591, 13.468], [-2.945, -4.663, 13.364], [-7.004, -9.706, 13.358], [-3.17, -1.87, 13.651], [-5.697, -6.591, 14.184], [-0.633, -1.089, 15.127], [-2.062, -3.394, 15.567], [-2.878, -8.504, 15.491], [-4.624, -3.6, 15.25], [-3.234, -5.896, 15.803], [-3.198, -0.402, 16.405], [-5.897, -5.205, 17.111]]}, "structure_relaxed_in_r2scan": {"lattice_angstrom": [[-5.11, 0.0, 0.0], [-2.555, -10.22, 0.0], [-1.136, 0.16, 30.617]], "species": ["Pd", "Pd", "Pd", "Pd", "La", "Pd", "Pd", "Pd", "Pd", "Pd", "N", "La", "Pd", "B", "B", "B", "B", "B", "N", "N", "N", "N", "N", "N", "N", "N", "B", "B", "B", "B", "B", "B", "B", "B", "N", "N", "N", "N", "N", "N", "N", "N", "B", "B", "B", "B", "B", "B", "B", "B", "N", "N", "N", "N", "N", "N", "N", "N", "B", "B", "B", "B", "B", "B", "B", "B", "N", "N", "N", "N", "N", "N", "N", "N", "B", "B", "B", "B", "B", "B", "B", "B", "N", "N", "N", "N", "N", "N", "N", "N", "B", "B", "B", "B", "B", "B", "B", "B", "N", "N", "N", "N", "N", "N", "N", "N", "B", "B", "B", "B", "B", "B", "B", "B", "N", "N", "N", "N", "N", "N", "N", "N", "B", "B", "B", "B", "B", "B", "B", "B", "N", "N", "N", "N", "N", "N", "N", "N", "B", "B", "B", "B", "B", "B", "B", "B", "N", "N", "N", "N", "N", "N", "N", "N", "B", "B", "B", "B", "La", "La", "La", "Pd", "Pd", "Pd", "Pd", "Pd", "Pd", "Pd", "Pd", "Pd", "Pd", "La", "Pd", "Pd", "Pd", "Pd", "Pd", "La", "Pd", "Pd", "Pd", "Pd", "Pd", "La", "Pd"], "cartesian_positions_angstrom": [[-3.734, -7.782, -13.532], [-4.404, -2.456, -13.037], [-7.194, -9.94, -12.76], [-6.314, -7.282, -12.432], [-2.167, -4.267, -12.213], [-4.746, -9.382, -11.624], [-3.868, -6.622, -11.109], [-5.224, -1.447, -10.739], [-4.9, -4.096, -10.752], [-2.659, -1.542, -10.627], [-2.57, -3.703, -9.885], [-2.464, -8.908, -9.804], [-6.093, -6.27, -9.691], [-1.398, -3.811, -8.974], [-3.982, -6.377, -8.941], [-1.252, -1.288, -8.922], [-3.699, -3.826, -8.953], [-3.896, -1.324, -8.919], [-3.827, -7.558, -8.147], [-3.837, -5.094, -8.138], [-3.854, -0.132, -8.123], [-1.276, -0.094, -8.128], [-6.401, -7.664, -8.139], [-1.265, -2.558, -8.104], [-3.856, -2.585, -8.094], [-1.278, -5.007, -8.088], [-5.133, -7.673, -7.308], [-5.114, -10.219, -7.281], [-2.547, -7.613, -7.267], [-0.016, -0.03, -7.225], [-2.547, -5.118, -7.207], [-5.13, -5.097, -7.196], [-5.116, -2.555, -7.162], [-2.557, -2.543, -7.156], [-5.115, -8.946, -6.369], [-2.559, -8.944, -6.357], [-5.119, -6.376, -6.324], [-2.553, -6.361, -6.313], [-2.566, -3.83, -6.307], [-2.561, -1.277, -6.299], [-5.111, -3.828, -6.298], [-5.117, -1.292, -6.279], [-6.39, -8.93, -5.45], [-3.839, -8.935, -5.454], [-3.84, -6.375, -5.427], [-6.388, -6.378, -5.423], [-1.287, -1.273, -5.396], [-3.836, -1.275, -5.397], [-1.283, -3.832, -5.398], [-3.84, -3.828, -5.39], [-6.39, -7.655, -4.526], [-3.836, -7.659, -4.536], [-1.282, 0.013, -4.518], [-6.39, -10.208, -4.525], [-6.391, -5.104, -4.508], [-1.28, -2.557, -4.501], [-3.833, -5.102, -4.503], [-3.834, -2.552, -4.494], [-5.117, -10.213, -3.615], [-5.11, -7.668, -3.622], [-5.115, -5.112, -3.604], [-2.555, -10.214, -3.615], [-2.561, -7.667, -3.621], [-2.555, -5.113, -3.601], [-2.555, -2.556, -3.597], [-5.115, -2.555, -3.596], [-5.11, -8.942, -2.71], [-5.11, -6.387, -2.71], [-5.11, -3.832, -2.71], [-2.555, -8.942, -2.71], [-2.555, -6.387, -2.71], [-2.555, -3.832, -2.71], [-2.555, -1.278, -2.71], [-5.11, -1.278, -2.71], [-1.278, -1.278, -1.807], [-3.832, -8.942, -1.807], [-3.832, -6.387, -1.807], [-3.832, -1.278, -1.807], [-6.387, -8.942, -1.807], [-6.387, -6.387, -1.807], [-1.278, -3.832, -1.807], [-3.832, -3.832, -1.807], [-1.278, 0.0, -0.903], [-3.832, -7.665, -0.903], [-3.832, -5.11, -0.903], [-3.832, 0.0, -0.903], [-6.387, -7.665, -0.903], [-6.387, -5.11, -0.903], [-1.278, -2.555, -0.903], [-3.832, -2.555, -0.903], [-5.11, -2.555, 0.0], [0.0, 0.0, 0.0], [-2.555, -7.665, 0.0], [-2.555, -2.555, 0.0], [-2.555, 0.0, 0.0], [-5.11, -7.665, 0.0], [-5.11, -5.11, 0.0], [-2.555, -5.11, 0.0], [-5.11, -1.278, 0.903], [-2.555, -8.942, 0.903], [-2.555, -6.387, 0.903], [-2.555, -1.278, 0.903], [-5.11, -8.942, 0.903], [-5.11, -6.387, 0.903], [-5.11, -3.832, 0.903], [-2.555, -3.832, 0.903], [-3.832, -3.832, 1.807], [-3.832, -1.278, 1.807], [-6.387, -8.942, 1.807], [-1.278, -3.832, 1.807], [-1.278, -1.278, 1.807], [-3.832, -8.942, 1.807], [-3.832, -6.387, 1.807], [-6.387, -6.387, 1.807], [-3.832, -2.555, 2.71], [-3.832, 0.0, 2.71], [-6.387, -7.665, 2.71], [-1.278, -2.555, 2.71], [-1.278, 0.0, 2.71], [-3.832, -7.665, 2.71], [-3.832, -5.11, 2.71], [-6.387, -5.11, 2.71], [-2.557, -5.108, 3.612], [-2.555, -2.559, 3.605], [-2.553, 0.006, 3.602], [-5.112, -5.113, 3.609], [-5.109, -2.552, 3.609], [0.004, 0.011, 3.612], [-2.556, -7.666, 3.619], [-5.112, -7.665, 3.611], [-5.114, -6.389, 4.502], [-2.54, -1.269, 4.496], [-5.105, -3.819, 4.501], [-5.098, -8.95, 4.503], [-2.557, -3.844, 4.506], [-2.558, -6.386, 4.528], [-5.091, -1.266, 4.526], [-2.546, -8.944, 4.533], [-1.271, -3.836, 5.408], [-3.807, -1.248, 5.407], [-1.258, -1.255, 5.406], [-3.84, -3.839, 5.416], [-6.408, -6.394, 5.427], [-3.831, -6.399, 5.424], [-6.368, -8.943, 5.43], [-3.829, -8.947, 5.434], [-1.296, -2.565, 6.286], [-6.338, -7.666, 6.305], [-3.752, -2.577, 6.307], [-3.88, -7.662, 6.31], [-6.377, -5.091, 6.315], [-3.914, -5.1, 6.308], [-3.768, 0.004, 6.356], [-3.853, -10.215, 6.353], [-2.513, -2.346, 6.98], [-5.155, -5.301, 7.013], [-5.112, -7.606, 7.109], [-2.528, -0.025, 7.146], [-5.051, -1.504, 8.008], [-2.554, -8.445, 8.135], [-2.684, -4.841, 8.34], [-5.186, -6.387, 8.921], [-2.451, -1.618, 8.988], [-5.117, -9.143, 9.04], [-5.562, -3.719, 9.798], [-3.157, -9.696, 10.979], [-3.06, -3.232, 11.04], [-4.47, -5.536, 11.441], [-3.159, -0.514, 11.26], [-1.902, -5.746, 11.014], [-5.65, -8.045, 11.443], [-5.671, -2.406, 12.432], [-3.094, -7.406, 12.712], [-4.408, -9.584, 13.501], [-2.852, -4.64, 13.4], [-6.934, -9.636, 13.381], [-3.122, -1.836, 13.684], [-5.657, -6.533, 14.267], [-0.539, -1.031, 15.183], [-1.998, -3.311, 15.616], [-2.847, -8.437, 15.523], [-4.562, -3.554, 15.263], [-3.156, -5.809, 15.863], [-3.133, -0.244, 16.361], [-5.806, -5.099, 17.179]]}}], "notes_on_the_results": {"notes": ["the search could add or remove atoms at the chemical potentials given, as if from a reservoir, and the interface energy includes what that gained; had the two crystals been their only source, with pure elements left over, the same cells would give 4.01 J/m², or less if those elements reacted in turn"]}, "run_times": ["structure search with the learned potential PET-MAD, 2 runs (185 atoms): 1,043 to 1,061 s each on 16 vCPUs (AMD EPYC).", "r²SCAN relaxation in our DFT code (185 atoms): 583 s on 16 vCPUs (Intel Xeon).", "r²SCAN single point in our DFT code (185 atoms): 1,280 s on 16 vCPUs (Intel Xeon)."]}